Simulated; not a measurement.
{"material": "monolayer BiOBr on Ru(10-10)", "family": "contacts to monolayer semiconductors", "design": {"channel": "BiOBr", "contact": "Ru", "face": "(10-10)"}, "system": "monolayer BiOBr on Ru(10-10)", "channel": "BiOBr", "contact": "Ru", "contact_structure": "hcp", "contact_face": "(10-10)", "method": "One unstrained sheet on a slab of the contact, relaxed in r²SCAN+rVV10 by our DFT code, with 0.1 eV of Gaussian smearing, from a structure that the learned potential PET-MAD had chosen and relaxed. The Fermi level and the electrostatic potential are from r²SCAN+rVV10 single points in our DFT code. The work of separation is from r²SCAN+rVV10 single points on the whole and its two parts, in our DFT code. The free sheet's HSE06 band edges, from our DFT code, with spin–orbit shifts from HSE06 runs with and without the coupling in our DFT code, are placed by the electrostatic potential at the sheet's innermost atoms. The values are the cells' weighted mean. The check against measurements used spin–orbit shifts from r²SCAN+rVV10 in VASP, and wasn't repeated with the shifts that are used here.", "check_against_measurements": {"summary": "Against published spectra of 18 monolayers on clean conductors (such as those of Bruix et al.), hole barriers were 0.20 eV off (root mean square, and 0.64 at worst), and the change from one channel to another 0.13 eV off, while three monolayer transistors' electron barriers (Xing et al. and Liu et al.) were 0.16 to 0.63 eV under the calculated ones. The change from one contact to another is much less sure: in those spectra it was 0.23 eV off, no better than predicting no change (0.20), and in devices, mostly of thicker flakes that were calculated as one sheet, it was 0.34 eV off against 0.42, a gain that rests on one laboratory's series, with only 5 of 14 large calculated changes measured at half their size or more. One more measured contact gave no result, as its relaxation didn't settle. A later comparison, with one spectrum each of MoSSe, WSSe, PtTe₂, phosphorene, arsenene and PbI₂ (such as that of Sakano et al.), was worse: their hole barriers were 0.38 eV off (0.73 for phosphorene), and a change of channel 0.41 eV, against 0.73 for predicting none. Beyond those, only the dichalcogenides of Mo and W, PtSe₂, InSe and GaSe were compared. The other properties, the metallic compounds and most of the other contacts weren't.", "properties": {"electron barrier": {"bar": "missed, with an error of 0.23 eV in a change of contact in spectra, against 0.20 for predicting no change, though it met the bar in devices and, over all the spectra, for a change of channel", "least_change_taken_as_resolved": "0.45 eV"}, "hole barrier": {"bar": "missed, with an error of 0.23 eV in a change of contact in spectra, against 0.20 for predicting no change, though it met the bar in devices and, over all the spectra, for a change of channel", "least_change_taken_as_resolved": "0.45 eV"}}, "failed": {"a barrier's change between two contacts, against spectra": "an error in a change of 0.23 eV, against a bar of 0.40 and 0.20 for predicting no change, though it beat that against devices"}}, "limits": "This is an ideal, clean and static contact to an undoped sheet, unlike a metal that is evaporated straight onto one. The free sheet's edges are moved rigidly, which leaves out the contact's screening of the gap and the mixing of their states. Barriers read from transistors can be far lower. Only pure Fe, Co and Ni have spin, and no charge density wave is looked for, though a contact's free top layer can relax into one. The sheet can shift one thin slab's work function by up to about 0.3 eV.", "caution": "Some of these results are doubtful; see the notes after them.", "definitions": "The electron barrier is the sheet's conduction edge less the Fermi level, and the hole barrier the Fermi level less its valence edge. The spacing is between the two facing planes of atoms. The work of separation parts the two without letting either relax.", "free_sheet": {"structure": "matlockite type", "lattice_A": [3.898, 3.898], "ionisation_energy_eV": 7.879, "electron_affinity_eV": 4.886}, "values": {"electron_barrier_eV": -0.537, "hole_barrier_eV": 3.531, "work_function_of_slab_underside_eV": 4.848, "vacuum_level_change_on_adding_sheet_eV": -0.461, "rigid_work_of_separation_J_per_m2": 0.746, "spacing_between_outer_planes_A": 2.488}, "cells": [{"contact_thickness": "8 planes", "contact_strains": [0.0224, -0.0277], "area_A2": 45.59, "weight": 0.5, "values": {"electron_barrier_eV": -0.53, "hole_barrier_eV": 3.524, "work_function_of_slab_underside_eV": 4.844, "vacuum_level_change_on_adding_sheet_eV": -0.446, "rigid_work_of_separation_J_per_m2": 0.77, "spacing_between_outer_planes_A": 2.483}, "largest_force_eV_per_A": 0.009, "structure_from_learned_potential": {"cell_A": [[3.898, 3.898, 0.0], [-7.797, 3.898, 0.0], [0.0, 0.0, 29.931]], "symbols": ["Bi", "Br", "Bi", "O", "O", "Br", "Bi", "Br", "Bi", "O", "O", "Br", "Bi", "Br", "Bi", "O", "O", "Br", "Ru", "Ru", "Ru", "Ru", "Ru", "Ru", "Ru", "Ru", "Ru", "Ru", "Ru", "Ru", "Ru", "Ru", "Ru", "Ru", "Ru", "Ru", "Ru", "Ru", "Ru", "Ru", "Ru", "Ru", "Ru", "Ru", "Ru", "Ru", "Ru", "Ru", "Ru", "Ru"], "positions_A": [[-3.902, 7.798, 21.33], [-1.949, 9.742, 22.929], [-1.954, 9.748, 18.844], [-3.894, 9.75, 20.052], [-1.949, 7.804, 20.048], [-3.898, 7.796, 17.155], [0.001, 3.895, 21.345], [1.956, 5.836, 22.931], [1.932, 5.862, 18.838], [-0.003, 5.848, 20.073], [1.943, 3.891, 20.052], [-0.093, 3.989, 17.146], [-0.01, 7.805, 21.343], [1.941, 9.749, 22.93], [1.958, 9.734, 18.835], [-0.01, 9.744, 20.049], [1.946, 7.797, 20.072], [0.089, 7.706, 17.142], [0.002, 0.004, 14.629], [-2.96, 2.968, 14.649], [1.951, 1.948, 14.565], [-0.932, 4.836, 14.65], [1.483, 4.409, 13.901], [-5.375, 3.388, 13.9], [-0.506, 2.419, 13.902], [-3.383, 5.381, 13.9], [2.924, 2.924, 12.362], [0.0, 5.848, 12.362], [0.975, 0.975, 12.362], [-1.949, 3.898, 12.362], [0.487, 3.411, 11.594], [-2.436, 6.335, 11.594], [-1.462, 1.462, 11.594], [-4.386, 4.386, 11.594], [1.949, 1.949, 9.991], [-0.975, 4.873, 9.991], [3.898, 3.898, 9.991], [-2.924, 2.924, 9.991], [-0.487, 2.436, 9.221], [-3.411, 5.36, 9.221], [1.462, 4.386, 9.221], [-5.36, 3.411, 9.221], [0.975, 0.975, 7.679], [-1.949, 3.898, 7.679], [2.924, 2.924, 7.679], [0.0, 5.848, 7.679], [-1.462, 1.462, 7.0], [-4.386, 4.386, 7.0], [0.487, 3.411, 7.0], [-2.436, 6.335, 7.0]]}, "structure_after_dft": {"cell_A": [[3.898, 3.898, 0.0], [-7.797, 3.898, 0.0], [0.0, 0.0, 29.931]], "symbols": ["Bi", "Br", "Bi", "O", "O", "Br", "Bi", "Br", "Bi", "O", "O", "Br", "Bi", "Br", "Bi", "O", "O", "Br", "Ru", "Ru", "Ru", "Ru", "Ru", "Ru", "Ru", "Ru", "Ru", "Ru", "Ru", "Ru", "Ru", "Ru", "Ru", "Ru", "Ru", "Ru", "Ru", "Ru", "Ru", "Ru", "Ru", "Ru", "Ru", "Ru", "Ru", "Ru", "Ru", "Ru", "Ru", "Ru"], "positions_A": [[-3.899, 7.799, 21.259], [-1.95, 9.748, 22.849], [-1.95, 9.748, 18.792], [-3.893, 9.753, 19.995], [-1.945, 7.804, 19.995], [-3.899, 7.798, 17.189], [0.001, 3.9, 21.27], [1.954, 5.844, 22.849], [1.931, 5.868, 18.755], [-0.0, 5.85, 20.014], [1.944, 3.895, 19.995], [-0.083, 3.982, 17.12], [-0.001, 7.8, 21.27], [1.943, 9.754, 22.849], [1.967, 9.73, 18.755], [-0.006, 9.743, 19.995], [1.949, 7.799, 20.014], [0.082, 7.717, 17.12], [0.0, 0.0, 14.654], [-2.989, 2.989, 14.694], [1.95, 1.949, 14.597], [-0.91, 4.808, 14.694], [1.484, 4.421, 13.94], [-5.382, 3.376, 13.939], [-0.52, 2.416, 13.941], [-3.378, 5.382, 13.941], [2.924, 2.924, 12.389], [0.0, 5.848, 12.389], [0.975, 0.975, 12.389], [-1.949, 3.898, 12.389], [0.487, 3.411, 11.652], [-2.436, 6.335, 11.652], [-1.462, 1.462, 11.652], [-4.386, 4.386, 11.652], [1.949, 1.949, 10.024], [-0.975, 4.873, 10.024], [3.898, 3.898, 10.024], [-2.924, 2.924, 10.024], [-0.487, 2.436, 9.267], [-3.411, 5.36, 9.267], [1.462, 4.386, 9.267], [-5.36, 3.411, 9.267], [0.975, 0.975, 7.71], [-1.949, 3.898, 7.71], [2.924, 2.924, 7.71], [0.0, 5.848, 7.71], [-1.462, 1.462, 7.02], [-4.386, 4.386, 7.02], [0.487, 3.411, 7.02], [-2.436, 6.335, 7.02]]}}, {"contact_thickness": "10 planes", "contact_strains": [0.0224, -0.0277], "area_A2": 45.59, "weight": 0.5, "values": {"electron_barrier_eV": -0.544, "hole_barrier_eV": 3.538, "work_function_of_slab_underside_eV": 4.851, "vacuum_level_change_on_adding_sheet_eV": -0.476, "rigid_work_of_separation_J_per_m2": 0.722, "spacing_between_outer_planes_A": 2.492}, "largest_force_eV_per_A": 0.012, "structure_from_learned_potential": {"cell_A": [[3.898, 3.898, 0.0], [-7.797, 3.898, 0.0], [0.0, 0.0, 32.276]], "symbols": ["Bi", "Br", "Bi", "O", "O", "Br", "Bi", "Br", "Bi", "O", "O", "Br", "Bi", "Br", "Bi", "O", "O", "Br", "Ru", "Ru", "Ru", "Ru", "Ru", "Ru", "Ru", "Ru", "Ru", "Ru", "Ru", "Ru", "Ru", "Ru", "Ru", "Ru", "Ru", "Ru", "Ru", "Ru", "Ru", "Ru", "Ru", "Ru", "Ru", "Ru", "Ru", "Ru", "Ru", "Ru", "Ru", "Ru", "Ru", "Ru", "Ru", "Ru", "Ru", "Ru", "Ru", "Ru"], "positions_A": [[-6.831, 10.727, 23.676], [-4.88, 12.675, 25.273], [-4.881, 12.675, 21.191], [-6.822, 12.678, 22.396], [-4.877, 10.733, 22.397], [-6.826, 10.725, 19.503], [-2.927, 6.823, 23.688], [-0.974, 8.768, 25.276], [-0.997, 8.79, 21.181], [-2.931, 8.777, 22.417], [-0.985, 6.82, 22.396], [-3.022, 6.918, 19.49], [-2.937, 10.731, 23.69], [-0.989, 12.682, 25.274], [-0.971, 12.663, 21.183], [-2.939, 12.672, 22.399], [-0.983, 10.725, 22.417], [-2.842, 10.638, 19.491], [0.042, -0.036, 16.999], [-2.923, 2.929, 16.977], [1.915, 1.993, 16.996], [-0.973, 4.872, 16.914], [1.49, 4.406, 16.246], [-5.339, 3.434, 16.247], [-0.501, 2.414, 16.247], [-3.429, 5.344, 16.248], [2.924, 2.924, 14.712], [0.0, 5.848, 14.712], [0.975, 0.975, 14.712], [-1.949, 3.898, 14.712], [0.487, 3.411, 13.94], [-2.436, 6.335, 13.94], [-1.462, 1.462, 13.94], [-4.386, 4.386, 13.94], [1.949, 1.949, 12.35], [-0.975, 4.873, 12.35], [3.898, 3.898, 12.35], [-2.924, 2.924, 12.35], [-0.487, 2.436, 11.586], [-3.411, 5.36, 11.586], [1.462, 4.386, 11.586], [-5.36, 3.411, 11.586], [0.975, 0.975, 9.995], [-1.949, 3.898, 9.995], [2.924, 2.924, 9.995], [0.0, 5.848, 9.995], [-1.462, 1.462, 9.219], [-4.386, 4.386, 9.219], [0.487, 3.411, 9.219], [-2.436, 6.335, 9.219], [3.898, 3.898, 7.679], [-2.924, 2.924, 7.679], [1.949, 1.949, 7.679], [-0.975, 4.873, 7.679], [1.462, 4.386, 7.0], [-5.36, 3.411, 7.0], [-0.487, 2.436, 7.0], [-3.411, 5.36, 7.0]]}, "structure_after_dft": {"cell_A": [[3.898, 3.898, 0.0], [-7.797, 3.898, 0.0], [0.0, 0.0, 32.276]], "symbols": ["Bi", "Br", "Bi", "O", "O", "Br", "Bi", "Br", "Bi", "O", "O", "Br", "Bi", "Br", "Bi", "O", "O", "Br", "Ru", "Ru", "Ru", "Ru", "Ru", "Ru", "Ru", "Ru", "Ru", "Ru", "Ru", "Ru", "Ru", "Ru", "Ru", "Ru", "Ru", "Ru", "Ru", "Ru", "Ru", "Ru", "Ru", "Ru", "Ru", "Ru", "Ru", "Ru", "Ru", "Ru", "Ru", "Ru", "Ru", "Ru", "Ru", "Ru", "Ru", "Ru", "Ru", "Ru"], "positions_A": [[-6.83, 10.725, 23.619], [-4.88, 12.675, 25.207], [-4.881, 12.675, 21.151], [-6.825, 12.68, 22.356], [-4.875, 10.73, 22.355], [-6.829, 10.725, 19.545], [-2.93, 6.826, 23.631], [-0.976, 8.77, 25.209], [-1.0, 8.794, 21.118], [-2.932, 8.776, 22.374], [-0.988, 6.822, 22.356], [-3.008, 6.904, 19.474], [-2.933, 10.727, 23.631], [-0.989, 12.682, 25.209], [-0.964, 12.656, 21.118], [-2.936, 12.669, 22.356], [-0.982, 10.726, 22.373], [-2.851, 10.646, 19.471], [0.042, -0.043, 17.038], [-2.924, 2.924, 16.997], [1.906, 1.993, 17.038], [-0.975, 4.873, 16.947], [1.491, 4.402, 16.254], [-5.344, 3.441, 16.252], [-0.504, 2.407, 16.252], [-3.44, 5.345, 16.254], [2.924, 2.924, 14.726], [0.0, 5.848, 14.726], [0.975, 0.975, 14.726], [-1.949, 3.898, 14.726], [0.487, 3.411, 13.966], [-2.436, 6.335, 13.966], [-1.462, 1.462, 13.966], [-4.386, 4.386, 13.966], [1.949, 1.949, 12.377], [-0.975, 4.873, 12.377], [3.898, 3.898, 12.377], [-2.924, 2.924, 12.377], [-0.487, 2.436, 11.603], [-3.411, 5.36, 11.603], [1.462, 4.386, 11.603], [-5.36, 3.411, 11.603], [0.975, 0.975, 10.024], [-1.949, 3.898, 10.024], [2.924, 2.924, 10.024], [0.0, 5.848, 10.024], [-1.462, 1.462, 9.253], [-4.386, 4.386, 9.253], [0.487, 3.411, 9.253], [-2.436, 6.335, 9.253], [3.898, 3.898, 7.716], [-2.924, 2.924, 7.716], [1.949, 1.949, 7.716], [-0.975, 4.873, 7.716], [1.462, 4.386, 6.992], [-5.36, 3.411, 6.992], [-0.487, 2.436, 6.992], [-3.411, 5.36, 6.992]]}}], "notes_on_the_results": {"notes": ["in the slab's own method the sheet's conduction edge lies at −0.36 eV from the Fermi level, so with 0.1 eV of smearing electrons enter that band and hold the Fermi level there; the electron barrier uses HSE06's edge with its spin–orbit shift, which lies at −0.18 eV from that one", "a negative electron barrier means that there is none, and its size is overstated, by up to 0.18 eV, since in the slab's own method, which has no spin–orbit coupling, that band begins to fill so much later", "some of the sheet's atoms lie about a bond's length from the contact's, so mixed states may lie in its gap"]}, "run_times": ["starting structure from the learned potential PET-MAD, 2 runs (50 to 58 atoms): 40 to 44 s each on 16 vCPUs (Intel Xeon).", "r²SCAN+rVV10 relaxation in our DFT code, 2 runs (50 to 58 atoms): 268 to 387 s each on 16 vCPUs (AMD EPYC, Intel Xeon).", "r²SCAN+rVV10 single point in our DFT code, 2 runs (50 to 58 atoms): 195 to 217 s each on 16 vCPUs (AMD EPYC).", "r²SCAN+rVV10 single points on the whole and its two parts in our DFT code, 2 runs (50 to 58 atoms): 133 to 159 s each on 16 vCPUs (AMD EPYC, Intel Xeon).", "HSE06 run on the free sheet of BiOBr for its spin–orbit shifts, without the coupling, started from r²SCAN, in our DFT code (6 atoms): 557 s on 16 vCPUs (Intel Xeon).", "HSE06 run on the free sheet of BiOBr for its spin–orbit shifts, with the coupling, started from r²SCAN, in our DFT code (6 atoms): 3,389 s on 16 vCPUs (Intel Xeon)."]}